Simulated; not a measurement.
{"formula": "NpRh2Si2", "space_group": "I4/mmm", "property": "a calculation that gave no result", "of": {"calculation": "small strains"}, "method": {"name": "small strains, for the crystal as relaxed in r²SCAN", "program": "The DFT code for the ground state"}, "notes": ["The remaining notes are on the crystal's structure and ground state.", "A partly filled 5f shell has several states in r²SCAN, and a calculation can end in one that is up to 0.1 eV per atom above the lowest, with another gap and another ranking of the magnetic orders. In our tests, r²SCAN's volumes for metals with moments on uranium, plutonium or americium ran from 6% too small to 15% too large.", "The ground state's moments on neptunium are the spins alone, without the orbital moments that spin–orbit coupling brings. The real moments on neptunium, and their order, may be quite different, and in many such metals they vanish.", "DFT can miss strong correlation in the 5f bands of neptunium, so the real states at the Fermi level may be quite different.", "r²SCAN can give a metal moments that are too large, or that the real one lacks, and can choose the wrong order."], "caution": "The crystal's structure or ground state is in some doubt; see the notes after the results.", "structure": {"cell": {"a": 4.067, "c": 10.056}, "sites": [["Np", "2a", 0, 0, 0], ["Rh", "4d", 0, 0.5, 0.25], ["Si", "4e", 0, 0, 0.3779]], "relaxed_in": "r²SCAN", "starting_structure": "a calculated one from the Materials Project"}, "ground_state": {"method": "r²SCAN", "program": "dft", "energy_above_hull_meV_per_atom": 0, "magnetic_order": "antiferromagnetic"}, "notes_on_the_results": {"notes": ["A strained cell's electrons did not reach self-consistency.", "The remaining notes are on the crystal's structure and ground state.", "Learned potentials relaxed some other structures of this formula and put them higher, and DFT didn't calculate them, so one may still be lower."]}, "run_times": {"this_calculation": ["r²SCAN relaxation in a fixed cell for the elastic constants, with its SCF unconverged, 19 runs (10 atoms, 1,372 k-points, spin-polarised): from 4.8 min to 32 min on 16 vCPUs (AMD EPYC), summing to 4.0 h.", "r²SCAN relaxation in a fixed cell for the elastic constants, 5 runs (10 atoms, 1,372 k-points, spin-polarised): from 4.6 min to 19 min (both of those: 4 steps) on 16 vCPUs (AMD EPYC), summing to 59 min.", "Together these used 80 vCPU-hours."]}}